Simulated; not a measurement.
{"film": "amorphous Ga₂O₃", "defect": "an oxygen vacancy", "method": "Plane-wave PAW DFT in VASP 6.6.1, with the potentials In_d, Ga_d_GW, Zn, O and H, at 450 eV, in a periodic amorphous cell of about 72 metal atoms, made self-consistent at the one k-point (¼, ¼, ¼). Each run begins with a rough one in PBEsol, which in a charged cell gives a BRMIX warning, as it starts from neutral atoms. Every run is a single point at a structure that r²SCAN relaxed in our DFT code, in a cell that a learned potential had quenched. A defect's structure is a minimum from a search about one site. It needn't be the lowest there, nor its charge the stable one. The cell has one defect for about 100 O, and a uniform background cancels any charge. Its O are matched to the perfect film's by the least movement, which also names any vacant site, and a distance from the defect is from the nearest of that site and its H. The O K edge is the absorption of X-rays by one O's 1s electron, in the dipole approximation, as the mean of three polarisations. The cell is made self-consistent, without spin, with a whole 1s electron or half of one taken from that O and from the cell, in the meta-GGA r²SCAN or LAK. With that density held, the empty levels are found at four special k-points. A line's energy is its level, plus the cost in total energy of the whole hole in the same functional, plus one constant for each method, which puts crystalline ZnO's highest peak at 537.6 eV, the median of seven published spectra, which span 1.1 eV. Lines are Gaussians, 1 eV wide at half height, and there are no vibrations or excitations of a second electron. Everything is for 528 to 548 eV. The edge is where the cross-section first reaches 0.25 Mb, the mean energy is weighted by it, and a peak is a maximum that stands out by 3% of the highest. An initial-state shift is the depth of r²SCAN's 1s level with no hole, less the mean in the perfect cell. For that, the levels of the half of the atoms that lie furthest from the defect are aligned with the perfect cell's. The O is the hydroxyl's, or at a vacancy the one within 4 Å whose level the vacancy changes most, up or down. It's compared with the O at the same site of the perfect film. A film's spectrum would be the mean over all its O. The initial-state shifts aren't corrected for the charged defect's periodic images or background. In, Ga and Zn count as bonded to O within 2.65, 2.35 and 2.5 Å, and to H within 2.45, 2.2 and 2.25, and H to O within 1.3.", "film's_making": "The film is modelled by 8 cubic, periodic and stoichiometric cells of 180 atoms, with no surface and no hydrogen of their own. A learned potential cooled each from a melt, at 10 K/ps from 1,900 to 700 K, at no pressure. r²SCAN relaxed the cells to zero pressure, though a cube keeps a shear stress of about 1 GPa, and aged them: it put a vacancy (neutral, and +2) or a proton at each O, or a hydride beside each metal atom, relaxed, undid that and relaxed again, and kept any form that was over 0.04 eV lower with no O–O or metal–metal bond. A wider search can still find lower ones. A sputtered or ALD film isn't made so, and its structure may differ.", "known_errors": "At three sites in r²SCAN with a whole hole, a 3×3×3 mesh in place of the four k-points changed the cross-section by 1% on average, and moved the edge and peaks by at most 0.1 eV, though a faint peak can come or go. No larger cell was tried, and no second code has repeated a spectrum.", "lab_check": "Six measured peaks of crystalline β-Ga₂O₃, In₂O₃ and Mg(OH)₂ were compared with our nearest ones. On the scale that we had fixed beforehand, from the highest peaks of ZnO and MgO, r²SCAN's with a whole hole were 1.0 eV off on average, or 30% of the peaks' spacing, which misses our bar of 15%. That matched different peaks of MgO, so after seeing the spectra we set the scale here on ZnO alone. On it the miss is 0.5 eV (15%) with a whole hole in either functional, which is no fresh test. Half a hole does as well on the oxides, but gives no separate first peak in the hydroxide. The heights weren't checked, and we found no measured spectrum of a film like these or of a defect.", "series": "O K edges: oxygen vacancies in amorphous Ga₂O₃", "cell": {"name": "cell 4, site 179", "atoms_with_no_defect": "Ga72 O108", "side_Å": 12.82, "film's_density_g/cm³": 5.26}, "charge": "+2", "metals_about_the_vacant_site_in_the_perfect_film": "Ga3", "atoms_within_4_Å_of_the_defect_or_described_below,_by_their_numbers_in_this_cell,_xyz_in_Å": "the vacant site: 0.00 0.00 0.00; O 164: 2.16 -0.85 -0.11; Ga 66: -2.28 -0.37 0.74; Ga 8: 1.88 0.05 1.58; O 127: -1.11 -1.73 1.48; Ga 47: 1.79 -0.38 -1.85; O 167: 1.19 1.41 -1.95; O 174: 1.85 1.91 1.09; O 122: 0.48 0.15 2.97; O 120: -2.75 -1.37 -0.67; O 75: 1.74 -1.79 2.06; O 103: 0.91 -1.84 -2.62; O 166: -1.77 1.39 -2.50; O 123: -3.20 1.29 -0.09; O 171: -2.55 0.69 2.23; Ga 22: 1.89 2.76 -0.91; Ga 69: 0.00 -1.64 3.11; Ga 34: 2.20 -2.85 0.53; O 89: -1.66 3.26 0.40; O 72: 0.70 -3.63 -0.28; Ga 6: -2.26 2.77 -1.35; Ga 48: -0.17 2.26 -3.28", "about_this_form": ["The film doesn't go back once this defect is undone, so its changes include a lasting rearrangement."], "O": "atom 123", "is": "the most changed O within 4 Å", "neighbours_(and_how_many_O_each_metal_has)": "Ga at 1.89 Å (5 O), Ga at 2.05 Å (5 O), Ga at 2.07 Å (4 O), Ga at 2.16 Å (5 O)", "from_the_defect_Å": 3.45, "in_the_perfect_film": "Ga at 1.82 Å (4 O), Ga at 1.98 Å (5 O), Ga at 2.00 Å (5 O)", "moved_from_there_Å": 0.27, "initial-state_shift_in_r²SCAN_eV": 0.19, "of_which_the_change_from_the_perfect_film_eV": 0.71, "absorption_in_the_perfect_film": {"cross-section_in_Mb_at_every_0.5_eV_from_528_eV": {"r²SCAN, whole hole": "0.00 0.00 0.00 0.00 0.00 0.00 0.02 0.07 0.16 0.37 0.73 0.99 1.00 0.81 0.61 0.57 0.66 0.75 0.80 0.74 0.64 0.65 0.64 0.65 0.76 0.95 1.03 0.81 0.53 0.41 0.39 0.39 0.37 0.35 0.35 0.36 0.39 0.41 0.39 0.38 0.39", "r²SCAN, half a hole": "0.00 0.00 0.00 0.00 0.00 0.01 0.03 0.09 0.18 0.34 0.57 0.79 0.91 0.85 0.71 0.68 0.74 0.83 0.88 0.81 0.76 0.71 0.66 0.68 0.82 1.14 1.32 1.07 0.76 0.62 0.58 0.53 0.48 0.45 0.43 0.43 0.46 0.46 0.45 0.45 0.44", "LAK, whole hole": "0.00 0.00 0.00 0.00 0.00 0.00 0.02 0.07 0.17 0.39 0.72 0.96 0.94 0.75 0.58 0.58 0.68 0.76 0.78 0.70 0.60 0.61 0.60 0.62 0.73 0.90 0.98 0.78 0.51 0.40 0.40 0.40 0.37 0.35 0.35 0.37 0.40 0.40 0.38 0.37 0.38"}, "peaks_in_eV_(and_Mb)": {"r²SCAN, whole hole": "533.7 (1.03), 537.0 (0.80), 540.9 (1.04), 546.4 (0.41)", "r²SCAN, half a hole": "534.1 (0.91), 536.9 (0.88), 540.9 (1.32)", "LAK, whole hole": "533.7 (0.99), 536.9 (0.78), 540.9 (0.99), 546.3 (0.40)"}, "edge_eV": {"r²SCAN, whole hole": 532.26, "r²SCAN, half a hole": 532.25, "LAK, whole hole": 532.22}, "mean_energy_eV": {"r²SCAN, whole hole": 539.03, "r²SCAN, half a hole": 539.44, "LAK, whole hole": 539.04}}, "absorption_with_the_defect": {"cross-section_in_Mb_at_every_0.5_eV_from_528_eV": {"r²SCAN, whole hole": "0.00 0.00 0.00 0.00 0.00 0.00 0.03 0.11 0.19 0.39 0.71 1.02 1.23 1.12 0.78 0.58 0.55 0.57 0.64 0.65 0.52 0.40 0.48 0.63 0.79 0.95 1.02 0.90 0.73 0.59 0.49 0.45 0.43 0.39 0.39 0.39 0.36 0.33 0.31 0.30 0.30", "r²SCAN, half a hole": "0.00 0.00 0.00 0.00 0.00 0.01 0.05 0.13 0.23 0.36 0.54 0.83 1.14 1.21 0.97 0.75 0.67 0.73 0.84 0.76 0.54 0.45 0.52 0.62 0.80 1.03 1.18 1.17 1.01 0.78 0.66 0.61 0.56 0.54 0.53 0.48 0.42 0.39 0.37 0.35 0.34", "LAK, whole hole": "0.00 0.00 0.00 0.00 0.00 0.01 0.07 0.14 0.22 0.44 0.71 0.95 1.12 1.02 0.72 0.57 0.56 0.60 0.66 0.63 0.46 0.38 0.48 0.61 0.73 0.87 0.95 0.87 0.72 0.59 0.49 0.44 0.42 0.39 0.38 0.39 0.36 0.32 0.31 0.30 0.29"}, "peaks_in_eV_(and_Mb)": {"r²SCAN, whole hole": "534.1 (1.24), 537.3 (0.66), 540.9 (1.02)", "r²SCAN, half a hole": "534.3 (1.23), 537.1 (0.84), 541.2 (1.20)", "LAK, whole hole": "534.1 (1.13), 537.1 (0.67), 541.0 (0.95)"}, "edge_eV": {"r²SCAN, whole hole": 532.2, "r²SCAN, half a hole": 532.07, "LAK, whole hole": 532.1}, "mean_energy_eV": {"r²SCAN, whole hole": 538.92, "r²SCAN, half a hole": 539.28, "LAK, whole hole": 538.91}}, "change_from_the_perfect_film_eV": {"edge": {"r²SCAN, whole hole": -0.06, "r²SCAN, half a hole": -0.18, "LAK, whole hole": -0.12}, "mean energy": {"r²SCAN, whole hole": -0.11, "r²SCAN, half a hole": -0.16, "LAK, whole hole": -0.13}}, "run_times": ["r²SCAN ground state, with core levels and field gradients, in VASP, 2 runs (179 to 180 atoms): 483 to 521 s each on 16 vCPUs (Intel Xeon).", "r²SCAN single point with a core hole, and its absorption at that density, in VASP, 2 runs (179 to 180 atoms): 1,689 to 2,263 s each on 16 vCPUs (AMD EPYC, Intel Xeon).", "r²SCAN single point with half a core hole, and its absorption at that density, in VASP, 2 runs (179 to 180 atoms): 2,035 to 2,350 s each on 16 vCPUs (Intel Xeon).", "LAK single point with a core hole, and its absorption at that density, in VASP, 2 runs (179 to 180 atoms): 1,673 to 1,764 s each on 16 vCPUs (Intel Xeon).", "LAK ground state, with core levels and field gradients, in VASP, 2 runs (179 to 180 atoms): 801 to 950 s each on 16 vCPUs (AMD EPYC, Intel Xeon)."]}